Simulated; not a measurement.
{"formula": "LiYbW2O8", "space_group": "P2/c", "property": "relaxed structure and ground state", "method": {"name": "PBEsol", "program": "dft", "in_general": "The crystal is relaxed with density functional theory in a plane-wave PAW code, using PBEsol, a GGA functional, with spin. DFT starts from a learned potential's guess (PET-MAD or PET-OMat) where that lies near the starting structure, and from the starting structure too where the guess goes far. A few collinear magnetic orders are tried wherever a moment survives, and the relaxation keeps the starting symmetry unless such an order lowers it. All this is at 0 K, for perfectly ordered crystals, without zero-point energy, spin–orbit coupling, a Hubbard U or long-range dispersion forces.", "caveats": ["PBEsol puts Yb's filled 4f levels too high, which narrows the gap of a compound of divalent Yb or closes it, and its volume can be 10% too small.", "The ground state's runs didn't search the filling of the open d or f shell, so a state of lower energy, perhaps with a gap, may have been missed."]}, "notes": ["PBEsol puts Yb's filled 4f levels too high, which narrows the gap of a compound of divalent Yb or closes it, and its volume can be 10% too small."], "structure": {"cell": {"a": 4.953, "b": 5.86, "c": 10.835, "beta": 114.6}, "sites": [["Li", "2e", 0, 0.2314, 0.25], ["Yb", "2f", 0.5, 0.8192, 0.25], ["W", "4g", 0.2658, 0.3218, 0.0153], ["O", "4g", 0.1554, 0.3932, 0.5971], ["O", "4g", 0.2277, 0.1279, 0.1341], ["O", "4g", 0.2821, 0.1343, 0.8874], ["O", "4g", 0.3439, 0.4085, 0.3886]], "relaxed_in": "PBEsol", "starting_structure": "a calculated one from the Materials Project", "before_relaxation": {"space_group": "P2/c", "cell": {"a": 5.073, "b": 6.027, "c": 11.146, "beta": 114.66}, "sites": [["Li", "2e", 0, 0.2273, 0.25], ["Yb", "2f", 0.5, 0.8395, 0.25], ["W", "4g", 0.2564, 0.3289, 0.0113], ["O", "4g", 0.1605, 0.3855, 0.5946], ["O", "4g", 0.2283, 0.1484, 0.1357], ["O", "4g", 0.2799, 0.1316, 0.8921], ["O", "4g", 0.3359, 0.4095, 0.3931]]}}, "values": {"volume_Å3_per_atom": 11.91, "density_g_per_cm3": 7.85, "formation_energy_eV_per_atom": -2.45, "band_gap_eV": 0.0, "magnetic_order": "ferromagnetic", "net_spin_moment_μB_per_formula_unit": 1.0, "largest_atomic_spin_moment_μB": 0.82}, "notes_on_the_results": {"notes": ["Relaxed LiYbW₂O₈: space group P2/c, 24 atoms in the primitive cell, 11.91 Å³ per atom, 7.85 g/cm³", "Neighbours: Li has 6 O (2 at 2.03, 2 at 2.10 and 2 at 2.65 Å) [LiO₆ octahedron, uneven bonds, angles 72 to 118°; 2 more O at 3.04 Å]. Yb has 6 O (2 at 2.19, 2 at 2.20 and 2 at 2.29 Å) [YbO₆ octahedron, angles 76 to 111°]. W has 6 O at 1.78 to 2.23 Å [WO₆ octahedron, uneven bonds, angles 72 to 103°]. O1 has 2 W at 1.97 and 2.07 Å and 1 Yb at 2.20 Å. O2 has 1 W at 1.78 Å, 1 Li at 2.10 Å and 1 Yb at 2.29 Å. O3 has 1 W at 1.80 Å, 1 Yb at 2.19 Å and 1 Li at 2.65 Å. O4 has 2 W at 1.84 and 2.23 Å and 1 Li at 2.03 Å. The shortest W–W distance is 3.24 Å, Li–W 3.36 Å, Li–Yb 3.46 Å and Yb–W 3.62 Å.", "DFT ends in this structure both from the starting structure and from a learned potential's guess.", "Formation energy: −2.450 eV per atom, from bcc Li (space group Im-3m), fcc Yb (space group Fm-3m), bcc W (space group Im-3m) and O₂ molecules.", "Magnetism: ferromagnetic, with a net moment of 1.00 μB per formula unit (μ₀M = 0.082 T). The moments within atomic spheres, whose radii are about 0.4 of each atom's shortest bond and so grow with it, are Yb 0.82, O3 0.03 μB.", "This is the lowest state found from 13 collinear starts. On the structure relaxed from parallel spins, rougher runs with fewer k-points give the states these energies in meV per Yb, by the share of Yb–Yb pairs that are opposed: parallel, 0; all at 4.95 Å, none at 5.82 Å and none at 5.86 Å, +8.8; none at 4.95 Å, all at 5.82 Å and all at 5.86 Å, +9.6; half at 4.95 Å, 1/4 at 5.82 Å and half at 5.86 Å, +9.7. With the full k-points, and relaxed only where that promised a gain, the best other state lies 8.9 meV per Yb higher. The list leaves out further states, from +11.1 up.", "Band gap (PBEsol): none, so it is a metal. Its Fermi level lies about 0.1 eV below a gap of about 3.0 eV, with 2 holes between them for every 24 atoms. The density of states at the Fermi level, averaged over about 0.1 eV, is 0.75 per eV per atom. Its spin polarisation is 100%, in favour of the minority spin. It is a half-metal: the majority spin has a gap of 3.50 eV, with the Fermi level 0.37 eV above the gap's lower edge."]}, "run_times": {"this_calculation": ["The learned potential PET-MAD, first guess at the structure, which DFT may not use (24 atoms): 14 s on 4 vCPUs (Intel Xeon).", "PBEsol single point, 3 runs (24 atoms): from 20 s (72 k-points, light settings) to 2.2 min (36 k-points, spin-polarised) on 4 vCPUs (Intel Xeon), summing to 4.1 min.", "PBEsol single point, 18 runs (spin-polarised): from 10 s (24 atoms, 72 k-points, light settings) to 7.7 min (48 atoms, 256 k-points) on 16 vCPUs, summing to 20 min.", "PBEsol single point (96 atoms, 128 k-points, spin-polarised): 87 min on 32 vCPUs (Intel Xeon).", "PBEsol relaxation, 2 runs (24 atoms, spin-polarised): 48 s (48 k-points, 7 steps) and 2.4 min (120 k-points, 10 steps) on 16 vCPUs (AMD EPYC).", "PBEsol single point with band energies, 2 runs (24 atoms, 512 k-points, spin-polarised): 81 s (bands at 45 k-points) and 2.0 min (bands at 240 k-points) on 16 vCPUs (AMD EPYC).", "Together these used 54 vCPU-hours."]}}